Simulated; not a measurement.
{"formula": "Hf3TiO8", "space_group": "I-42m", "property": "a calculation that gave no result", "of": {"calculation": "a search for hops in a learned potential", "settings": {"ion": "O", "by": "vacancy"}}, "method": {"name": "a search for hops in a learned potential, for the crystal as relaxed in r²SCAN", "program": "UPET 0.3.1, and the DFT code"}, "notes": ["The remaining notes are on the crystal's structure and ground state.", "In a wide-gap oxide of Ti, V, Nb, Ta, Mo or W, the gap in r²SCAN is typically 0 to 15% below the measured edge of absorption, by our tests."], "structure": {"cell": {"a": 5.012, "c": 10.408}, "sites": [["Hf", "2a", 0, 0, 0], ["Hf", "4d", 0, 0.5, 0.25], ["Ti", "2b", 0, 0, 0.5], ["O", "8i", 0.208, 0.208, 0.1572], ["O", "8i", 0.2238, 0.2238, 0.4084]], "relaxed_in": "r²SCAN", "starting_structure": "an ordered model of a disordered alloy, made by putting other elements into a structure from the Materials Project or the Crystallography Open Database and relaxing it with the learned potential PET-OMat"}, "ground_state": {"method": "r²SCAN", "program": "dft", "energy_above_hull_meV_per_atom": 35, "magnetic_order": "none"}, "notes_on_the_results": {"notes": ["No barrier is given for O by vacancies, since the search in the learned potential failed to reach the saddle of a hop that may decide the barrier, and a second search, in PET-OMat, gave no sound path either. So DFT had no sound path to calculate. The search ran in the learned potential PET-MAD, in a supercell of 96 atoms that repeats every 10.0 Å, with the crystal's lattice held. The vacancy and its saddles were then relaxed again in a cell of 192 atoms (12.6 Å), whose energies are given. The potential has no notion of charge. The vacancy is lowest at O2. It is 0.09 eV higher at O1. Energies are counted from the vacancy's lowest form. The vacancy's lowest hops are one from O2 to O1, of 2.70 Å, with its saddle at 0.34 eV (0.54 in the smaller cell); one from O2 to O1, of 2.62 Å along c, at 0.82 eV; one from O2 to O2, of 3.17 Å along ⟨110⟩, at 1.71 eV; one from O1 to O1, of 3.19 Å, at 1.83 eV. Of 11 candidate hops, 4 were followed to a saddle. As the potential relaxes them, without DFT, the hops that it followed to a saddle cross the crystal in the ab plane at 0.82 eV, which is at best an upper limit. That figure doesn't count as a value. Halfway along, and roughly relaxed by the potential in the smaller cell, one hop whose saddle wasn't reached lies at 0.90 eV. The search broke down there, so that is no result. The search was then repeated with PET-OMat as the potential. As the potential relaxes them, without DFT, the hops that it followed to a saddle cross the crystal along ⟨110⟩ at 0.60 eV, which fails a check and may be far off. That figure doesn't count as a value. Halfway along, and roughly relaxed by the potential in the smaller cell, 2 hops whose saddles weren't reached lie at 0.27 eV and 0.42 eV. The search broke down there, so that is no result. Every barrier, place, length and energy here, but the perfect crystal's, comes from structures that the learned potential relaxed and DFT didn't. Fixed settings of the search for hops, unless a run says otherwise: BFGS relaxes the defect's forms to 0.015 eV/Å or for 150 steps, whichever comes first. A band starts with 5 to 9 images between its ends, and has springs of 1 eV/Å² and the improved tangent. FIRE moves it to 0.3 eV/Å or for 25 steps, and then, with its top image climbing and looser limits for the others, to 0.04 eV/Å or for 80 steps. A band that passes a resting place is split there. A top image that hasn't settled is then moved on its own, by BFGS. A hop is given up if its ends relax to other places, if over 0.12 eV/Å is left on its top image, or if an atom jumps over 2.2 Å between images. In a larger cell BFGS relaxes each form and saddle to 0.01 eV/Å or for 110 steps, with a saddle kept from moving along its band. Any band still running 120 minutes into the search is stopped, and so is any relaxation at 180 minutes. Within one search, any second potential only recalculates the energies, with no atom moved, and its figures aren't given here."]}, "run_times": {"this_calculation": ["The learned potential PET-MAD, relaxations and nudged elastic bands for a vacancy's hops (95 atoms, at least 4 paths, minima and saddles relaxed again with 191 atoms): 22 min on 16 vCPUs (AMD EPYC).", "The learned potential PET-OMat, relaxations and nudged elastic bands for a vacancy's hops (95 atoms, at least 7 paths, minima and saddles relaxed again with 191 atoms): 33 min on 16 vCPUs (Intel Xeon).", "Together these used 15 vCPU-hours."]}}